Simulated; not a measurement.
{"title": "HF breaking the Si–Si back bond of (*Si)₂(*SiH)SiF, with H₂O as the proton's relay, on Si(100)-(2×1), with one H on each dimer atom", "sort": "cleavage of a back bond", "process": "chemical etching, by neutral molecules or atoms in a vacuum, with no ions, light or solvent", "equation": "(*Si)₂(*SiH)SiF + HF(g) + H₂O(g) → (*Si)(*SiH)SiF₂ + *SiH + H₂O(g)", "notation": "A star marks an atom that is bound to the rest of the solid, a dot a dangling bond, and (g) one molecule or atom in the gas.", "surface": "Si(100)-(2×1), with one H on each dimer atom. On the reacting Si atom, F took the place of H.", "molecules": ["HF, hydrogen fluoride", "H₂O, water"], "series": [{"series": "A molecule breaks one of a surface atom's bonds (the etchant: HF; the surface: Si(100)-(2×1), with one H on each dimer atom; the site: 1; the bond: to *Si (a back bond); the atom's end groups: F; the atom's bonds to the solid: 3)", "what_changes": "the proton's relay", "here": "H₂O"}, {"series": "A molecule breaks one of a surface atom's bonds (the etchant: HF; the proton's relay: H₂O; the surface: Si(100)-(2×1), with one H on each dimer atom; the site: 1; the atom's end groups: F; the atom's bonds to the solid: 3; the kind of bond: one to the solid)", "what_changes": "the bond", "here": "to *Si (a back bond)"}, {"series": "A molecule breaks one of a surface atom's bonds (the etchant: HF; the proton's relay: H₂O; the surface: Si(100)-(2×1), with one H on each dimer atom; the site: 1; the bond: to *Si (a back bond); the atom's bonds to the solid: 3)", "what_changes": "the atom's end groups", "here": "F"}, {"series": "A molecule breaks one of a surface atom's bonds (the etchant: HF; the proton's relay: H₂O; the surface: Si(100)-(2×1), with one H on each dimer atom; the site: 1; the bond: to *Si (a back bond); the atom's end groups: F; the atom's bonds to the solid: 3)", "what_changes": "the reacting element", "here": "Si"}, {"series": "A molecule breaks one of a surface atom's bonds (the etchant: HF; the proton's relay: H₂O; the surface: Si(100)-(2×1), with one H on each dimer atom; the site: 1; the atom's end groups: F; the atom's bonds to the solid: 3; the kind of bond: one to the solid)", "what_changes": "the atom's replaced neighbours, and where an atom has unlike bonds the one that breaks", "here": "none, bond to *Si (a back bond)"}, {"series": "A molecule breaks one of a surface atom's bonds (the etchant: HF; the proton's relay: H₂O; the surface: Si(100)-(2×1), with one H on each dimer atom; the site: 1; the bond: to *Si (a back bond); the atom's end groups: F; the atom's bonds to the solid: 3)", "what_changes": "the O atoms in its back bonds", "here": "0"}, {"series": "A molecule breaks one of a surface atom's bonds (the etchant: HF; the proton's relay: H₂O; the surface: Si(100)-(2×1), with one H on each dimer atom; the site: 1; the bond: to *Si (a back bond); the atom's end groups: F; the atom's bonds to the solid: 3)", "what_changes": "the dopant", "here": "none"}, {"series": "A molecule breaks one of a surface atom's bonds (the etchant: HF; the proton's relay: H₂O; the surface: Si(100)-(2×1), with one H on each dimer atom; the site: 1; the bond: to *Si (a back bond); the atom's end groups: F; the atom's bonds to the solid: 3)", "what_changes": "the strain, in %", "here": "0"}, {"series": "A molecule breaks one of a surface atom's bonds (the etchant: HF; the proton's relay: H₂O; the atom's end groups: F; the atom's bonds to the solid: 3; the kind of bond: one to the solid)", "what_changes": "the surface and its site, and where an atom has unlike bonds the one that breaks", "here": "Si(100)-(2×1), with one H on each dimer atom; site 1; (*Si)₂(*SiH)SiF; bond to *Si (a back bond)"}, {"series": "A molecule breaks one of a surface atom's bonds (the etchant: HF; the proton's relay: H₂O; the surface: Si(100)-(2×1), with one H on each dimer atom; the site: 1; the atom's end groups at first: F; the kind of bond: one to the solid; the earlier steps' gas: HF)", "what_changes": "the number of earlier steps on that atom, and where an atom has unlike bonds the one that breaks", "here": "0, (*Si)₂(*SiH)SiF, bond to *Si (a back bond)"}], "method": {"slab": "The slab was cut from the bulk crystal, with 7 atomic layers and an H-capped back. The lowest 2 layers and their H are held. For this record DFT relaxed all but the 32 held atoms of the slab's 80 (Si₅₆H₂₃F), in a periodic cell of 10.87 by 10.87 Å at 90° (1.18 nm²) that is 25 Å high.", "dft": "Plane-wave PAW DFT, with a cutoff of 570 eV (around which the plane waves fade out), a 2×2 mesh of k-points shifted from Γ by 0.5 and 0.5 of a step, Gaussian smearing of 0.01 eV and a dipole correction. Each gas is one molecule in a box, at the same cutoff. Structures were converged on r²SCAN+rVV10's own forces, to 0.03 eV/Å unless a doubt says otherwise, by our optimiser, in which a learned potential only chooses the next point. Each energy is then a single point with a search for lower electronic states, magnetic ones included. The values in HSE06-D3(BJ), rev-vdW-DF2, RPBE and ωB97M-V are such single points on r²SCAN+rVV10's structures, and not those methods' own minima or saddles. RPBE has no dispersion term, so can put a state that dispersion binds, as it does a large adsorbed molecule, far too high.", "search": "Paths were searched with the potential PET-MAD (PET-MAD-S 1.6, learned from r²SCAN without spin), with D3(BJ) added. From 2 choices of reacting atoms it relaxed 159 poses with the bonds half made, tried to climb from 9 of them to saddles, and drove the bonds from 16 other starts, and found 10 paths, repeats included. 6 of the lowest paths were then tried in DFT. The record gives one that runs downhill from the gas if there is one, and otherwise the lowest, preferring those without side reactions. Each saddle has a negative curvature in DFT, and was followed down on both sides. A lower path, or another reaction altogether, may exist. Any barrier between the gas and the path's start wasn't searched for in DFT. Beside those counts, a second search from 28 new starts, with another learned potential, offered DFT two further paths. The lowest product was also sought by a second search, from new starts.", "clusters": "A value “on a cluster” is the slab's in ωB97M-V, plus the named method's less ωB97M-V's on H18F2OSi9, which is cut from each structure around the reacting atoms, with H on its 12 cut bonds. A gas is its own cluster. Those runs are the DFT code's, all-electron and scalar-relativistic, with the functionals in x2c-TZVPPall with added diffuse functions, and with no counterpoise correction. CCSD(T) is on restricted Hartree–Fock orbitals, with a frozen core and frozen natural orbitals, in x2c-TZVPPall, and MP2 adds the step to x2c-QZVPPall with diffuse functions, without extrapolating. Whatever the cluster leaves out, such as most of a molecule's binding by dispersion, stays the hybrid's. As a test of the cut, the change from r²SCAN+rVV10 to ωB97M-V in the reaction energy differs by 0.01 eV between cluster and slab, or 1% of that value.", "zero_point_terms": "They are harmonic, from the vibrations of 15 atoms at and around the reacting bonds, with all the others held.", "warnings": "The optimiser's points go through the program's interface for dynamics, which can warn of a trajectory's energy whenever the search jumps to an unrelated structure. A real change of electronic state at a given structure shows against its single point, and is then listed as a doubt."}, "known_errors": ["Where 17 saddles from the same search were set against experiments, mostly for small molecules on silicon and metals, r²SCAN+rVV10's energy from the gas was off by 0.38 eV on average (70% of their mean size), and too low in 16. Against seven measured activation energies of eliminations from silanes, halodisilanes and germanes in the gas, r²SCAN+rVV10 with zero-point terms was off by 0.18 eV on average (8%), and missed our mark on the changes between like reactions (0.28 eV off, or about 100% of their mean size). On those molecules ωB97M-V (7%) and CCSD(T) (5%) met our marks. The highest step of one atom's removal didn't predict the measured activation energies of eight whole etches of Si and SiO₂, and missed our mark. Three of those, all by halogens or their atoms, had a stage for which no path to a stable product was found, and the other five were off by 0.8 eV on average (about 80%).", "In a random 44 steps with a whole barrier, a harder search from another seed moved that by a mean 0.04 eV (3%), and lowered no highest saddle by over 0.05 eV, but in two it found only a barrier 0.3 or 0.5 eV (5 or 48%) higher. Of eight with a partial or stray path, it lowered one by 1.05 eV (75% of those barriers' mean). Of 11 with no barrier, it gave a saddle in one. ", "Energies are electronic ones, extrapolated to no smearing, with no zero-point, thermal or entropy terms and no spin–orbit coupling. They hold for this slab and coverage, and the slab's size wasn't varied for this case."], "doubts": ["This is the flat monohydride, whereas a wafer that was last cleaned in HF is rougher and richer in H.", "Some of these results are doubtful; see the notes after them."], "reacting_bonds": {"mechanism_searched": "The reacting Si atom gains F, and the Si atom from which it parts gains H. The proton goes by way of H₂O, which takes it and gives up one of its own.", "site_and_mechanism": "by a relay", "bonds_to_form": ["Si49–F81", "O83–H82", "Si41–H84"], "bonds_to_break": ["F81–H82", "O83–H84", "Si49–Si41"]}, "outcome": "One saddle was found on the path.", "values": [{"quantity": "barrier, for a later part of the step", "definition": "The energy of the saddle less that of the adsorbed complex. The path itself starts 0.95 eV above the latter, and no barrier between those two was calculated.", "eV": {"r²SCAN+rVV10": 1.23, "CCSD(T) on a cluster": 1.55, "HSE06-D3(BJ)": 1.34, "rev-vdW-DF2": 1.25, "RPBE": 1.58, "ωB97M-V": 1.44}, "agreement": "The slab's 4 methods with dispersion span 0.21 eV, or 17% of r²SCAN+rVV10's value.", "zero_point_term_to_add_eV": {"r²SCAN+rVV10": -0.07}}, {"quantity": "saddle's energy from the gas, for a later part of the step", "definition": "The energy of the saddle less that of the reactants apart. It's negative where the saddle lies below the gas's level.", "eV": {"r²SCAN+rVV10": 0.31, "CCSD(T) on a cluster": 0.76, "HSE06-D3(BJ)": 0.53, "rev-vdW-DF2": 0.43, "RPBE": 1.31, "ωB97M-V": 0.57}, "agreement": "The slab's 4 methods with dispersion agree on the sign, and span 0.26 eV, or 84% of r²SCAN+rVV10's value. RPBE, without dispersion, has the same sign as r²SCAN+rVV10.", "zero_point_term_to_add_eV": {"r²SCAN+rVV10": 0.1}}, {"quantity": "reverse barrier, for a part of the step", "definition": "The energy of the saddle less that of the path's end.", "eV": {"r²SCAN+rVV10": 1.54, "CCSD(T) on a cluster": 1.9, "HSE06-D3(BJ)": 1.48, "rev-vdW-DF2": 1.47, "RPBE": 1.53, "ωB97M-V": 1.85}, "agreement": "The slab's 4 methods with dispersion span 0.38 eV, or 25% of r²SCAN+rVV10's value.", "zero_point_term_to_add_eV": {"r²SCAN+rVV10": 0.01}}, {"quantity": "adsorption energy", "definition": "The energy of the adsorbed complex less that of the reactants apart. It's negative where the gas binds, before it reacts. Only places near the reacting sites were searched.", "eV": {"r²SCAN+rVV10": -0.91, "CCSD(T) on a cluster": -0.8, "HSE06-D3(BJ)": -0.81, "rev-vdW-DF2": -0.83, "RPBE": -0.28, "ωB97M-V": -0.86}, "agreement": "The slab's 4 methods with dispersion agree on the sign, and span 0.10 eV, or 11% of r²SCAN+rVV10's value. RPBE, without dispersion, has the same sign as r²SCAN+rVV10.", "zero_point_term_to_add_eV": {"r²SCAN+rVV10": 0.17}}, {"quantity": "reaction energy", "definition": "The energy of the products apart less that of the reactants apart. It's negative where the step releases energy. The surface after was relaxed from this path's end, and may not be in its lowest form.", "eV": {"r²SCAN+rVV10": -0.87, "CCSD(T) on a cluster": -0.79, "HSE06-D3(BJ)": -0.64, "rev-vdW-DF2": -0.74, "RPBE": -0.33, "ωB97M-V": -0.89}, "agreement": "The slab's 4 methods with dispersion agree on the sign, and span 0.25 eV, or 29% of r²SCAN+rVV10's value. RPBE, without dispersion, has the same sign as r²SCAN+rVV10.", "zero_point_term_to_add_eV": {"r²SCAN+rVV10": 0.02}}, {"quantity": "reaction energy before anything leaves", "definition": "The energy of the path's end less that of the reactants apart.", "eV": {"r²SCAN+rVV10": -1.23, "CCSD(T) on a cluster": -1.14, "HSE06-D3(BJ)": -0.95, "rev-vdW-DF2": -1.04, "RPBE": -0.22, "ωB97M-V": -1.28}, "agreement": "The slab's 4 methods with dispersion agree on the sign, and span 0.33 eV, or 27% of r²SCAN+rVV10's value. RPBE, without dispersion, has the same sign as r²SCAN+rVV10.", "zero_point_term_to_add_eV": {"r²SCAN+rVV10": 0.09}}, {"quantity": "desorption energy of what leaves", "definition": "The energy of the products apart less that of the path's end. It includes the surface's relaxation afterwards, and no barrier to it was searched for.", "eV": {"r²SCAN+rVV10": 0.35, "CCSD(T) on a cluster": 0.36, "HSE06-D3(BJ)": 0.31, "rev-vdW-DF2": 0.3, "RPBE": -0.11, "ωB97M-V": 0.39}, "agreement": "The slab's 4 methods with dispersion agree on the sign, and span 0.09 eV, or 26% of r²SCAN+rVV10's value. RPBE, without dispersion, has the opposite sign to r²SCAN+rVV10.", "zero_point_term_to_add_eV": {"r²SCAN+rVV10": -0.07}}], "notes": ["A separate search over sites and conformers found no product of this equation alone that lies more than 0.05 eV below this path's.", "No rate is given, since the barrier or the vibrations that were calculated don't support one.", "HSE06-D3(BJ)'s values are less sure, since the program warned of the saddle (dispersion reference change)."], "states": {"about": "All of these are r²SCAN+rVV10's, unless a key names another method. An atom's number is its place in the cell, and a bonded neighbour is any atom within about 1.3 times the sum of the covalent radii, which at a saddle can be a mere contact. Energies count from the surface before the step, with any arriving gas far away. An imaginary wavenumber is from DFT's curvature along a direction that the optimiser's model gave, so its size is a lower limit. Stiff vibrations are the harmonic ones above 1300 cm⁻¹, of the atoms around the reacting bonds alone. Bader's charges are left out where their basins were doubtful, and on a slab with covalent bonds between like atoms, where their signs can mislead. Löwdin's are on another scale, and are too positive by the electrons that their orbitals miss, as their mean shows. A slab's gap and edges are those of the whole thin slab at its k-points, surface states and underside included, so they aren't the material's own. Those points omit Γ, so they can overstate even the slab's gap, and serve only to compare states. Where a molecule has no bound empty level, its LUMO is a state of its box. The dipole is the whole cell's, and is positive where its positive end is on top.", "in_order": [{"state": "the surface before the step", "is": "a minimum", "lengths_Å": {"Si49–Si41": 2.35}, "stiff_vibrations_per_cm": [2159, 2166], "bonded_neighbours_Å": {"Si41": "Si37 2.35, Si49 2.35, Si50 2.36, Si34 2.38", "Si49": "F80 1.61, Si48 2.35, Si41 2.35, Si52 2.41"}, "loewdin_charges_e": {"Si41": -0.02, "Si49": 0.7, "mean of all atoms": 0.04}, "gap_eV": {"r²SCAN+rVV10": 1.65, "HSE06-D3(BJ)": 2.08}, "band_edges_from_the_vacuum_eV": {"r²SCAN+rVV10": {"highest_filled": -5.43, "lowest_empty": -3.78}, "HSE06-D3(BJ)": {"highest_filled": -5.68, "lowest_empty": -3.6}}, "dipole_e_Å": -0.09}, {"state": "the first arriving gas", "is": "a molecule of HF", "lengths_Å": {"F81–H82": 0.92}, "stiff_vibrations_per_cm": [4095], "bonded_neighbours_Å": {"F81": "H82 0.92", "H82": "F81 0.92"}, "loewdin_charges_e": {"F81": -0.46, "H82": 0.53, "mean of all atoms": 0.04}, "homo_lumo_gap_eV": {"r²SCAN+rVV10": 9.73, "HSE06-D3(BJ)": 10.74}}, {"state": "the second arriving gas", "is": "a molecule of H₂O", "lengths_Å": {"O83–H84": 0.96}, "stiff_vibrations_per_cm": [1643, 3811, 3912], "bonded_neighbours_Å": {"O83": "H84 0.96, H85 0.96", "H84": "O83 0.96"}, "loewdin_charges_e": {"O83": -0.73, "H84": 0.43, "mean of all atoms": 0.04}, "homo_lumo_gap_eV": {"r²SCAN+rVV10": 7.22, "HSE06-D3(BJ)": 7.97}}, {"state": "the adsorbed complex", "is": "a minimum off the path, the lowest that was found with the gas whole, which may lie at another site", "energy_eV": -0.91, "lengths_Å": {"O83–H82": 1.53, "F81–H82": 0.97, "O83–H84": 0.96, "H85–F80": 1.87, "F81–Si46": 3.03}, "stiff_vibrations_per_cm": [1636, 2155, 2183, 3031, 3712, 3840], "bonded_neighbours_Å": {"Si46": "Si54 2.35, Si35 2.35, Si51 2.35, Si34 2.38", "F80": "Si49 1.64", "F81": "H82 0.97", "H82": "F81 0.97", "O83": "H84 0.96, H85 0.97", "H84": "O83 0.96", "H85": "O83 0.97"}, "loewdin_charges_e": {"Si46": 0.06, "F80": -0.48, "F81": -0.5, "H82": 0.46, "O83": -0.66, "H84": 0.43, "H85": 0.43, "mean of all atoms": 0.04}, "gap_eV": {"r²SCAN+rVV10": 1.64, "HSE06-D3(BJ)": 2.08}, "dipole_e_Å": 0.13}, {"state": "the path's start", "is": "a minimum", "energy_eV": 0.03, "lengths_Å": {"Si49–F81": 1.77, "O83–H82": 1.08, "Si41–H84": 3.76, "F81–H82": 1.3, "O83–H84": 0.98, "Si49–Si41": 2.51}}, {"state": "the saddle", "is": "a saddle", "energy_eV": 0.31, "lengths_Å": {"Si49–F81": 1.66, "O83–H82": 0.99, "Si41–H84": 1.99, "F81–H82": 1.6, "O83–H84": 1.09, "Si49–Si41": 3.04}, "angles_deg": {"H82–F81–Si49": 129, "Si41–Si49–F81": 83, "F81–H82–O83": 141, "H84–O83–H82": 98, "O83–H84–Si41": 164, "Si49–Si41–H84": 70}, "imaginary_wavenumber_per_cm": 146, "stiff_vibrations_per_cm": [1335, 1580, 1762, 2137, 2154, 3218, 3333], "bonded_neighbours_Å": {"Si41": "Si37 2.35, Si50 2.36, Si34 2.39", "Si49": "F80 1.65, F81 1.66, Si52 2.37, Si48 2.40", "F81": "Si49 1.66", "H82": "O83 0.99", "O83": "H82 0.99, H85 0.99, H84 1.09", "H84": "O83 1.09"}, "loewdin_charges_e": {"Si41": -0.28, "Si49": 1.04, "F81": -0.48, "H82": 0.45, "O83": -0.49, "H84": 0.32, "mean of all atoms": 0.04}, "gap_eV": {"r²SCAN+rVV10": 1.44, "HSE06-D3(BJ)": 1.84}, "dipole_e_Å": 0.15}, {"state": "the path's end", "is": "a minimum", "energy_eV": -1.23, "lengths_Å": {"Si49–F81": 1.62, "O83–H82": 0.97, "Si41–H84": 1.49, "F81–H82": 1.88, "O83–H84": 2.9, "Si49–Si41": 3.55}, "stiff_vibrations_per_cm": [1619, 2138, 2152, 2173, 3741, 3866], "bonded_neighbours_Å": {"Si41": "H84 1.49, Si37 2.34, Si50 2.34, Si34 2.35", "Si49": "F80 1.62, F81 1.62, Si52 2.38, Si48 2.41", "F81": "Si49 1.62", "H82": "O83 0.97", "O83": "H85 0.96, H82 0.97", "H84": "Si41 1.49"}, "loewdin_charges_e": {"Si41": 0.18, "Si49": 1.18, "F81": -0.47, "H82": 0.41, "O83": -0.72, "H84": -0.1, "mean of all atoms": 0.04}, "gap_eV": {"r²SCAN+rVV10": 1.76, "HSE06-D3(BJ)": 2.2}, "dipole_e_Å": 0.02}, {"state": "the surface after the step", "is": "a minimum", "lengths_Å": {"Si49–F81": 1.6, "Si41–H84": 1.49, "Si49–Si41": 3.54}, "stiff_vibrations_per_cm": [2155, 2156, 2177], "bonded_neighbours_Å": {"Si41": "H84 1.49, Si37 2.33, Si34 2.34, Si50 2.35", "Si49": "F81 1.60, F80 1.61, Si52 2.39, Si48 2.41", "F81": "Si49 1.60", "H84": "Si41 1.49"}, "loewdin_charges_e": {"Si41": 0.15, "Si49": 1.2, "F81": -0.47, "H84": -0.09, "mean of all atoms": 0.04}, "gap_eV": {"r²SCAN+rVV10": 1.77, "HSE06-D3(BJ)": 2.21}, "band_edges_from_the_vacuum_eV": {"r²SCAN+rVV10": {"highest_filled": -5.58, "lowest_empty": -3.81}, "HSE06-D3(BJ)": {"highest_filled": -5.85, "lowest_empty": -3.64}}, "dipole_e_Å": -0.18}, {"state": "the leaving gas", "is": "a molecule of H₂O", "lengths_Å": {"O83–H82": 0.96}, "stiff_vibrations_per_cm": [1642, 3812, 3915], "bonded_neighbours_Å": {"H82": "O83 0.96", "O83": "H85 0.96, H82 0.96"}, "loewdin_charges_e": {"H82": 0.43, "O83": -0.73, "mean of all atoms": 0.04}, "homo_lumo_gap_eV": {"r²SCAN+rVV10": 7.22, "HSE06-D3(BJ)": 7.97}}]}, "structures": {"about": "Positions in Å of the reacting groups and the atoms that hold them, with the vacuum along +z. The minima and saddles are r²SCAN+rVV10's. The slab is periodic in its plane, so two bonded atoms may be printed a cell apart.", "the path's start": "Si34 2.75 8.11 12.50; Si37 5.42 5.43 12.25; Si41 4.09 6.60 13.79; Si48 1.43 4.03 13.77; Si49 3.16 4.77 15.24; Si50 5.91 7.62 14.91; Si52 5.02 3.23 14.97; F80 2.65 3.76 16.48; F81 2.94 6.04 16.45; H82 2.65 7.31 16.58; O83 2.30 8.29 16.82; H84 2.77 9.01 16.36; H85 1.34 8.36 16.55", "the saddle": "Si34 2.78 8.15 12.45; Si37 5.37 5.42 12.29; Si41 4.06 6.66 13.81; Si48 1.43 3.98 13.83; Si49 3.15 4.28 15.48; Si50 5.92 7.64 14.89; Si52 5.12 3.07 14.98; F80 2.63 3.10 16.51; F81 3.17 5.39 16.72; H82 2.53 6.85 16.76; O83 2.43 7.67 16.20; H84 2.84 7.26 15.27; H85 1.48 7.91 16.09", "the path's end": "Si34 2.71 8.22 12.42; Si37 5.43 5.43 12.22; Si41 4.19 6.84 13.61; Si48 1.42 3.94 13.87; Si49 3.06 4.14 15.62; Si50 5.95 7.64 14.95; Si52 5.08 3.05 15.00; F80 2.56 3.08 16.73; F81 3.15 5.44 16.57; H82 2.85 7.30 16.47; O83 2.69 8.16 16.07; H84 3.29 5.91 14.34; H85 2.93 8.81 16.73"}, "notes_on_the_results": {"doubts": ["The path's start lies 0.95 eV above the adsorbed complex. No path up to it was converged, so a higher saddle may lie there.", "At the path's start F81–H82 parted already. No saddle was located for that, and one may lie higher."]}, "run_times": ["r²SCAN+rVV10 relaxation, with the learned potential PET-MAD choosing the steps, 9 runs (80 to 85 atoms): 25 to 88 s each on 16 vCPUs (AMD EPYC, Intel Xeon).", "r²SCAN+rVV10 single point, with a search for lower electronic states, 12 runs (80 to 85 atoms): 44 to 125 s each on 16 vCPUs (AMD EPYC, Intel Xeon).", "search for the step's paths with the learned potential PET-MAD and D3(BJ) (85 atoms): 2,261 s on 16 vCPUs (AMD EPYC).", "starts for a second search with the learned potential PET-MAD and D3(BJ) (85 atoms): 306 s on 8 vCPUs (AMD EPYC).", "searches for saddles and their ends with a learned potential, and not DFT (85 atoms): 49 s on one shared H100.", "single points on a second search's paths with the learned potential PET-MAD and D3(BJ) (85 atoms): 87 s on 4 vCPUs (AMD EPYC).", "r²SCAN+rVV10 relaxation of a molecule in the DFT code, with the learned potential PET-MAD choosing the steps, 3 runs (2 to 3 atoms): 11 to 19 s each on 8 vCPUs (AMD EPYC).", "r²SCAN+rVV10 single point of a molecule in the DFT code, with a search for lower electronic states, 3 runs (2 to 3 atoms): 12 to 20 s each on 8 vCPUs (AMD EPYC, Intel Xeon).", "r²SCAN+rVV10 search for saddles and their ends in the DFT code, with the learned potential PET-MAD choosing the steps (85 atoms): 1,077 s on 16 vCPUs (Intel Xeon).", "search for the lowest product with the learned potential PET-MAD and D3(BJ), 2 runs (82 to 85 atoms): 103 to 150 s each on 16 vCPUs (AMD EPYC).", "first guesses at the step's saddles with the learned potential PET-MAD and D3(BJ) (82 atoms): 177 s on 16 vCPUs (Intel Xeon).", "relaxations with a learned potential, and not DFT (82 atoms): 23 s on one shared H100.", "checks of the proposed structures with the learned potential PET-MAD and D3(BJ) (82 atoms): 15 s on 8 vCPUs (AMD EPYC).", "rev-vdW-DF2 single point of a molecule in the DFT code, with a search for lower electronic states, 3 runs (2 to 3 atoms): 9 to 15 s each on 8 vCPUs (AMD EPYC).", "RPBE single point of a molecule in the DFT code, with a search for lower electronic states, 3 runs (2 to 3 atoms): 6 to 9 s each on 8 vCPUs (AMD EPYC, Intel Xeon).", "HSE06-D3(BJ) single point of a molecule in the DFT code, with a search for lower electronic states, 3 runs (2 to 3 atoms): 12 to 13 s each on 8 vCPUs (AMD EPYC).", "ωB97M-V single point of a molecule in the DFT code, with a search for lower electronic states, 3 runs (2 to 3 atoms): 30 to 56 s each on 8 vCPUs (AMD EPYC).", "rev-vdW-DF2 single point, with a search for lower electronic states (80 atoms): 32 s on 16 vCPUs (AMD EPYC).", "RPBE single point, with a search for lower electronic states (80 atoms): 26 s on 16 vCPUs (AMD EPYC).", "HSE06-D3(BJ) single point, with a search for lower electronic states (80 atoms): 17 s on one H200.", "ωB97M-V single point, with a search for lower electronic states (80 atoms): 32 s on one H200.", "rev-vdW-DF2 single points on 4 structures in the DFT code, with a search for lower electronic states (85 atoms): 141 s on 16 vCPUs (AMD EPYC).", "RPBE single points on 4 structures in the DFT code, with a search for lower electronic states (85 atoms): 161 s on 16 vCPUs (AMD EPYC).", "HSE06-D3(BJ) single points on 4 structures in the DFT code, with a search for lower electronic states (85 atoms): 57 s on one H200.", "ωB97M-V single points on 4 structures in the DFT code, with a search for lower electronic states (85 atoms): 136 s on one H200.", "r²SCAN+rVV10 force constants by finite differences in the DFT code, 5 runs (80 to 85 atoms): 564 to 1,742 s each on 16 vCPUs (AMD EPYC, Intel Xeon).", "r²SCAN+rVV10 force constants by finite differences in the DFT code, 3 runs (2 to 3 atoms): 25 to 62 s each on 8 vCPUs (AMD EPYC).", "single points of a molecule or a capped cluster in HSE06-D3(BJ), ωB97M-V, r²SCAN+rVV10, in a triple-zeta basis, in the DFT code, 8 runs (2 to 30 atoms): 3 to 47 s each on 8 vCPUs (AMD EPYC).", "CCSD(T) of a molecule or a capped cluster in a triple-zeta basis, with MP2 in a quadruple-zeta one, in the DFT code, 5 runs (25 to 30 atoms): 132 to 328 s each on 32 vCPUs (AMD EPYC).", "CCSD(T) of a molecule or a capped cluster in a triple-zeta basis, with MP2 in a quadruple-zeta one, in the DFT code, 3 runs (2 to 3 atoms): 4 to 6 s each on 8 vCPUs (AMD EPYC)."]}